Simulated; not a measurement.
{"film": "organosilicate glass (SiCOH) with two methyl groups to three Si", "guest": "Be", "charge": "0", "method": "Plane-wave PAW DFT in our DFT code, at Γ, in fixed periodic cells with one added atom of the guest. Many starts were proposed by a learned potential, and r²SCAN found every structure here, with a cutoff of 330 eV, coarse grids and a held total spin. Energies are single points at those structures, with a free spin and the program's search for lower electronic states, in r²SCAN, r²SCAN+rVV10 and PBEsol at 570 eV, and in HSE06 and DD-PBE0 at 510 eV. (The cutoffs are smooth, and the program's warnings quote their upper ends, 10% higher.) Another method may prefer another site, spin or path than r²SCAN's. DD-PBE0 is PBE0 with 1/ε∞ of exact exchange, here 0.48. A full shell with a wide gap was tested for a magnetic state only in r²SCAN. There is no spin–orbit coupling, and no thermal or zero-point term. A cell's highest filled and lowest empty Kohn–Sham levels are given where they lie at the guest, shifted for its images, which can put them outside the gap.", "cells": "The film is modelled by 5 periodic cells, with no surface, which were chosen from 12 for a low energy and a wide gap. Each was built from chosen groups, with no dangling bond, by Wooten, Winer and Weaire's bond switching on our own rough springs, at a chosen 1.45 g/cm³, so its chemistry is assumed, and a deposited film has more defects. The learned potential PET-MAD-S 1.6 then relaxed each, with or without a brief anneal, and kept whichever of 50 or more local disturbances lowered it, and r²SCAN+rVV10 relaxed it to zero stress. This record uses 4 of them.", "check_against_measurements": "This film and charge haven't been checked. In the method's main check, which it missed, singly charged ions' barriers in SiO₂ and As₂Se₃ were about a quarter too low. Six looser comparisons were from 56% too low to 31% too high, and four disputed or doubtful measurements were missed by factors of 2 to 9.", "known_errors": "Cells' barriers scatter by a median 21% of their mean. A missed chain leaves a barrier too high, and a missed site too low. Searched twice as hard from another seed, 11 barriers under 2.8 eV moved by a mean of 7% (37% at worst). Higher ones are usually too high: 11 moved by a mean of 12% (39% at worst), mostly downwards. The RPA, at r²SCAN's structures, differed from 113 full shells' barriers by a mean of 4%, and VASP's r²SCAN from 14 barriers by 1%. In cells four times as large, 9 barriers at charge +1 moved by a mean of 1.4%, and 3 other saddles weren't found again. Real films have rarer and deeper traps, and other defects, than a few small cells do.", "film_alone": {"atoms_in_a_cell": {"Si": 27, "C": 18, "O": 45, "H": 54}, "density_g_per_cm3": 1.6, "r²SCAN_permittivity_at_Γ_as_a_median_of_three_cells": {"static": 3.08, "optical": 2.09}, "gap_at_Γ_eV": {"r²SCAN": 6.3, "r²SCAN+rVV10": 6.16, "PBEsol": 5.66, "HSE06": 7.13, "DD-PBE0": 9.95}}, "definitions": "A cell's barrier is the highest top on the lowest chain of hops found that takes the guest from its lowest site to a site at least 10 Å away, and counts from the lowest site. The search, in r²SCAN, pulled the guest from the low sites in many directions, ran elastic bands between some of them, converged the saddles that mattered, and relaxed to both sides of each. The other methods were run only at the first site and r²SCAN's one or two highest tops, so they can miss their own highest. It's that atom's own barrier, with no field and no other defect. The charge is the whole cell's, and the barrier has no correction for its images. The film's strain energy is that of its atoms as they stand, with the guest taken away, over the untouched film. Its lasting change compares the last site with the first, each emptied and relaxed. Two of the film's atoms count as bonded up to 0.33 Å over their covalent radii's sum, unless both are Si, Ge, B or P and they share two or more N, O or C neighbours. A bond is listed as broken or made only if their distance also changes by over 0.5 Å, and a metal's contacts with metals, Si or Ge aren't listed.", "this_charge's_mean_energy_over_the_stablest_at_mid-gap_eV": {"r²SCAN": 0.0, "HSE06": 0.0}, "mean_barrier_eV": {"r²SCAN": 3.36, "r²SCAN+rVV10": 3.36, "PBEsol": 3.22, "HSE06": 3.42, "DD-PBE0": 3.58}, "methods_spread_percent_of_r²SCAN's": 11, "methods_agree_on_the_cells'_order": true, "rates": {"about": "log₁₀ of the rate a second of such a move, from each method's mean barrier, with an assumed prefactor of 10¹³ a second, no field, and the film and the charge unchanged. An error of 0.2 eV is 1.5 powers of ten at 400 °C.", "100 °C": {"r²SCAN": -32.4, "r²SCAN+rVV10": -32.4, "PBEsol": -30.5, "HSE06": -33.2, "DD-PBE0": -35.4, "r²SCAN's_slowest_and_fastest_cells": [-43.4, -12.2]}, "400 °C": {"r²SCAN": -12.2, "r²SCAN+rVV10": -12.2, "PBEsol": -11.1, "HSE06": -12.6, "DD-PBE0": -13.8, "r²SCAN's_slowest_and_fastest_cells": [-18.2, -1.0]}}, "by_cell": {"cell 1": {"search": "8 paths that a learned potential proposed, 311 pulls (64 of them drawing together atoms of the film that had lost a bond) and 7 bands met 286 sites and 39 converged saddles, in 20,391 force calls, of which the last 8,689 gained little or nothing.", "barrier_eV": {"r²SCAN": 3.96, "r²SCAN+rVV10": 3.91, "PBEsol": 3.76, "HSE06": 4.1, "DD-PBE0": 4.28, "r²SCAN in VASP 6.6.1": 4.01}, "r²SCAN": {"lowest_site": {"film's_bonds_changed": {"broken": {"Si–O": 2, "C–H": 1}, "made": {"Si–C": 1, "Si–H": 1}}, "neighbours_Å": "O 1.46, O 1.47, O 1.70", "guest's_Bader_charge_e": 1.76, "cell's_moment_μB": 0, "highest_filled_level": {"over_the_film's_valence_edge_eV": 0.44, "share_on_the_guest": 0.02}, "film's_strain_energy_eV": 9.52, "atoms_within_3.6_Å_of_the_guest_xyz": "O -0.68 -1.05 -0.75; O -0.34 0.72 1.24; O 1.52 0.55 -0.53; Si 2.76 0.29 0.58; Si 1.53 1.92 -1.51; Si -0.76 -1.70 -2.21; O 0.08 2.61 -1.23; O 2.37 -1.09 1.32; Si -1.07 1.86 2.03; H -1.13 -1.40 2.57; O 0.74 -1.76 -2.87; H 2.05 1.65 2.45"}, "highest_top": {"distance_from_the_lowest_site_Å": 3.0, "film's_bonds_changed_since_then": {"broken": {"Si–C": 1, "Si–H": 1}, "made": {"Si–O": 2, "Si–H": 1}}, "neighbours_Å": "H 1.45, C 1.64, O 1.70, O 1.73", "guest's_Bader_charge_e": 1.7, "cell's_moment_μB": 0, "film's_strain_energy_eV": 7.82, "atoms_within_3.6_Å_of_the_guest_xyz": "H 1.26 0.39 -0.61; C 0.04 1.08 -1.24; O -0.20 0.41 1.64; O -0.80 -1.53 -0.17; H 0.09 0.51 -2.17; Si -1.78 0.95 1.85; O -2.66 -0.14 1.06; Si -2.47 -1.48 0.18; Si 0.06 -2.92 -0.61; Si 0.95 0.15 2.86; H -1.41 1.85 -1.93; O 2.27 -0.28 2.04; O 1.34 -2.40 -1.43; Si -0.12 2.85 -1.66; O -1.99 2.44 1.37"}, "hops": [{"top_eV": 2.47, "top_is": "the highest point of a pull or a band, as no saddle converged", "neighbours_at_the_top_Å": "O 1.57, O 1.61, O 1.65, O 1.78", "next_site_eV": 1.0, "neighbours_there_Å": "O 1.48, O 1.65, O 1.67, O 1.93", "guest_moves_Å": 0.9, "film's_largest_move_Å": 2.6}, {"top_eV": 3.29, "top_is": "the highest point of a pull or a band, as no saddle converged", "neighbours_at_the_top_Å": "O 1.46, O 1.61, O 1.64", "next_site_eV": 0.59, "neighbours_there_Å": "H 1.45, O 1.70, C 1.74, O 1.79", "guest_moves_Å": 2.9, "film's_largest_move_Å": 3.6, "lesser_sites_passed": 3}, {"top_eV": 3.96, "neighbours_at_the_top_Å": "H 1.45, C 1.64, O 1.70, O 1.73", "next_site_eV": 0.82, "neighbours_there_Å": "H 1.35, O 1.72, C 1.73", "guest_moves_Å": 1.3, "film's_largest_move_Å": 1.4}, {"top_eV": 2.36, "top_is": "the highest point of a pull or a band, as no saddle converged", "neighbours_at_the_top_Å": "O 1.64, O 1.77, C 1.79", "next_site_eV": 1.03, "neighbours_there_Å": "O 1.48, C 1.77, O 1.79", "guest_moves_Å": 5.6, "film's_largest_move_Å": 5.7, "lesser_sites_passed": 12}, {"top_eV": 3.3, "neighbours_at_the_top_Å": "H 1.41, O 1.48, O 1.71", "next_site_eV": 1.49, "neighbours_there_Å": "O 1.46, O 1.75, Si 2.19", "guest_moves_Å": 1.2, "film's_largest_move_Å": 4.2}, {"top_eV": 3.9, "neighbours_at_the_top_Å": "none (the nearest is O at 2.29)", "next_site_eV": 3.37, "neighbours_there_Å": "none (the nearest is H at 2.81)", "guest_moves_Å": 7.2, "film's_largest_move_Å": 2.7, "lesser_sites_passed": 3}], "film's_bonds_changed_at_the_end": {"broken": {"Si–C": 1, "Si–H": 1}, "made": {"Si–O": 2, "C–H": 1}}, "lasting_change_in_the_film_eV": -7.39}}, "cell 2": {"search": "7 paths that a learned potential proposed, 377 pulls (49 of them drawing together atoms of the film that had lost a bond) and 16 bands met 287 sites and 36 converged saddles, in 25,815 force calls, of which the last 8,142 gained little or nothing.", "barrier_eV": {"r²SCAN": 3.45, "r²SCAN+rVV10": 3.44, "PBEsol": 3.31, "HSE06": 3.46, "DD-PBE0": 3.5}, "r²SCAN": {"lowest_site": {"film's_bonds_changed": {"broken": {"Si–O": 2, "C–H": 1}, "made": {"Si–C": 1, "Si–H": 1}}, "neighbours_Å": "O 1.49, O 1.49, O 1.72", "guest's_Bader_charge_e": 1.76, "cell's_moment_μB": 0, "highest_filled_level": {"over_the_film's_valence_edge_eV": 0.41, "share_on_the_guest": 0.02}, "film's_strain_energy_eV": 9.75, "atoms_within_3.6_Å_of_the_guest_xyz": "O -0.94 1.00 0.58; O -0.32 -1.16 -0.89; O 1.57 -0.11 0.68; Si -0.65 -2.58 -0.25; H 0.10 -0.40 2.70; Si 1.46 0.06 2.39; Si -2.47 1.13 1.04; Si 3.01 -0.23 -0.21; O 0.64 -3.08 0.58; O 2.75 0.56 -1.60; O -1.89 -2.52 0.80; H 0.33 0.35 -3.30; H 0.92 2.43 2.22; O -3.21 -0.32 1.30"}, "highest_top": {"distance_from_the_lowest_site_Å": 5.1, "film's_bonds_changed_since_then": {"broken": {"Si–C": 1, "Si–H": 1}, "made": {"Si–O": 2}}, "neighbours_Å": "H 1.31, O 1.58, O 1.60", "guest's_Bader_charge_e": 1.72, "cell's_moment_μB": 0, "film's_strain_energy_eV": 6.88, "atoms_within_3.6_Å_of_the_guest_xyz": "H 0.89 0.84 0.49; O -1.50 0.14 0.50; O 0.31 -1.13 -1.10; Si 1.72 -0.72 -2.00; Si -1.69 0.97 2.01; O 2.52 0.34 -1.19; Si -2.79 -0.62 -0.29; O -0.27 1.47 2.52; Si -0.69 -2.49 -1.43; O -2.14 -1.97 -0.89; O -1.15 0.74 -2.77; O -0.35 -1.95 2.66"}, "hops": [{"top_eV": 2.67, "top_is": "the highest point of a pull or a band, as no saddle converged", "neighbours_at_the_top_Å": "O 1.46, O 1.53, H 1.72, Si 2.34", "next_site_eV": 0.28, "neighbours_there_Å": "O 1.47, O 1.72, C 1.74", "guest_moves_Å": 2.4, "film's_largest_move_Å": 6.1, "lesser_sites_passed": 5}, {"top_eV": 2.77, "top_is": "the highest point of a pull or a band, as no saddle converged", "neighbours_at_the_top_Å": "O 1.47, O 1.73, C 1.79", "next_site_eV": 0.18, "neighbours_there_Å": "H 1.36, O 1.69, C 1.73", "guest_moves_Å": 3.8, "film's_largest_move_Å": 3.9, "lesser_sites_passed": 2}, {"top_eV": 3.45, "neighbours_at_the_top_Å": "H 1.31, O 1.58, O 1.60", "next_site_eV": 0.39, "neighbours_there_Å": "H 1.36, O 1.52, O 1.79, O 2.02", "guest_moves_Å": 2.4, "film's_largest_move_Å": 4.2, "lesser_sites_passed": 2}, {"top_eV": 2.15, "neighbours_at_the_top_Å": "H 1.35, O 1.64, O 1.75", "next_site_eV": 1.54, "neighbours_there_Å": "H 1.34, O 1.59, O 1.59", "guest_moves_Å": 2.6, "film's_largest_move_Å": 3.0, "lesser_sites_passed": 1}, {"top_eV": 2.62, "top_is": "the highest point of a pull or a band, as no saddle converged", "neighbours_at_the_top_Å": "H 1.33, O 1.50", "next_site_eV": 0.29, "neighbours_there_Å": "H 1.37, O 1.47, O 1.73", "guest_moves_Å": 2.8, "film's_largest_move_Å": 2.6, "lesser_sites_passed": 1}, {"top_eV": 0.99, "top_is": "the highest point of a pull or a band, as no saddle converged", "neighbours_at_the_top_Å": "H 1.36, O 1.52, O 1.72", "next_site_eV": 0.92, "neighbours_there_Å": "H 1.35, O 1.52, O 1.70", "guest_moves_Å": 2.6, "film's_largest_move_Å": 2.4, "lesser_sites_passed": 1}], "film's_bonds_changed_at_the_end": {"broken": {"Si–O": 2, "Si–C": 1, "Si–H": 1}, "made": {"Si–O": 3, "Si–C": 1}}, "lasting_change_in_the_film_eV": -5.39}}, "cell 3": {"search": "11 paths that a learned potential proposed, 280 pulls (33 of them drawing together atoms of the film that had lost a bond) and 15 bands met 227 sites and 37 converged saddles, in 18,281 force calls, of which the last 3,820 gained little or nothing.", "barrier_eV": {"r²SCAN": 1.87, "r²SCAN+rVV10": 1.87, "PBEsol": 1.69, "HSE06": 1.93, "DD-PBE0": 2.11}, "r²SCAN": {"lowest_site": {"film's_bonds_changed": {"broken": {"C–H": 1}}, "neighbours_Å": "H 1.36, O 1.68, C 1.73", "guest's_Bader_charge_e": 1.7, "cell's_moment_μB": 0, "highest_filled_level": {"over_the_film's_valence_edge_eV": 1.21, "share_on_the_guest": 0.14}, "film's_strain_energy_eV": 5.13, "atoms_within_3.6_Å_of_the_guest_xyz": "H -0.82 -0.40 1.01; O 0.65 1.50 0.37; C 0.49 -0.79 -1.46; H -0.35 -0.70 -2.17; H 0.62 -1.86 -1.29; Si 0.60 1.78 2.06; H 0.76 -2.37 1.48; Si 1.97 -0.03 -2.16; Si 1.26 2.54 -0.83; H -2.97 -0.02 0.40; H -1.91 -2.34 -0.65; O 1.23 0.52 2.83; O 1.82 1.61 -2.00; H -1.79 1.38 2.33; O 3.11 -0.35 1.26; Si 2.24 -0.75 2.58; H -1.63 1.98 -2.44; C -1.10 2.17 2.60; C 1.30 -2.31 2.43"}, "highest_top": {"distance_from_the_lowest_site_Å": 1.8, "film's_bonds_changed_since_then": "none", "neighbours_Å": "H 1.39, H 1.45, C 1.70", "guest's_Bader_charge_e": 1.69, "cell's_moment_μB": 0, "highest_filled_level": {"over_the_film's_valence_edge_eV": 0.67, "share_on_the_guest": 0.08}, "film's_strain_energy_eV": 6.17, "atoms_within_3.6_Å_of_the_guest_xyz": "H -0.91 -0.20 1.03; H -0.27 0.61 1.29; C 1.05 0.29 -1.30; C -1.37 -1.32 0.15; H 0.37 0.52 -2.13; H 1.46 -0.70 -1.57; H -0.69 -2.17 0.08; H -1.79 -1.14 -0.84; H 1.64 -0.93 1.99; Si 2.48 1.42 -1.54; H -2.45 1.88 1.14; H -3.05 1.50 -0.48; Si -2.74 -1.70 1.33; H 0.51 -2.12 -2.83"}, "hops": [{"top_eV": 1.87, "neighbours_at_the_top_Å": "H 1.39, H 1.45, C 1.70", "next_site_eV": 1.0, "neighbours_there_Å": "C 1.71, C 1.73, H 1.86, H 1.87", "guest_moves_Å": 2.2, "film's_largest_move_Å": 3.9, "lesser_sites_passed": 1}, {"top_eV": 1.71, "neighbours_at_the_top_Å": "H 1.40, H 1.46, C 1.72, C 1.86", "next_site_eV": 0.57, "neighbours_there_Å": "H 1.35, O 1.66, C 1.79", "guest_moves_Å": 4.6, "film's_largest_move_Å": 6.6, "lesser_sites_passed": 4}, {"top_eV": 1.54, "neighbours_at_the_top_Å": "H 1.40, H 1.46, O 1.74, C 1.79", "next_site_eV": 0.53, "neighbours_there_Å": "O 1.73, C 1.74, C 1.78", "guest_moves_Å": 1.3, "film's_largest_move_Å": 2.6}, {"top_eV": 1.45, "neighbours_at_the_top_Å": "H 1.45, H 1.47, O 1.71, C 1.75", "next_site_eV": 0.24, "neighbours_there_Å": "H 1.37, O 1.70, C 1.73", "guest_moves_Å": 3.5, "film's_largest_move_Å": 4.6, "lesser_sites_passed": 2}, {"top_eV": 1.29, "top_is": "the highest point of a pull or a band, as no saddle converged", "neighbours_at_the_top_Å": "H 1.31, C 1.69", "next_site_eV": 0.56, "neighbours_there_Å": "H 1.34, O 1.71, C 1.75", "guest_moves_Å": 2.6, "film's_largest_move_Å": 4.2, "lesser_sites_passed": 1}, {"top_eV": 1.09, "neighbours_at_the_top_Å": "H 1.34, C 1.75, O 1.97, O 2.16", "next_site_eV": 0.68, "neighbours_there_Å": "H 1.34, O 1.69, C 1.73", "guest_moves_Å": 1.3, "film's_largest_move_Å": 1.8}], "film's_bonds_changed_at_the_end": {"broken": {"C–H": 1}, "made": {"C–H": 1}}, "lasting_change_in_the_film_eV": 0.0}}, "cell 4": {"search": "4 paths that a learned potential proposed, 143 pulls (17 of them drawing together atoms of the film that had lost a bond) and 8 bands met 160 sites and 15 converged saddles, in 11,748 force calls, of which the last 7,329 gained little or nothing.", "barrier_eV": {"r²SCAN+rVV10": 4.23, "PBEsol": 4.12, "HSE06": 4.19, "DD-PBE0": 4.43}, "r²SCAN": {"lowest_site": {"film's_bonds_changed": {"broken": {"C–H": 1}}, "neighbours_Å": "H 1.37, O 1.69, C 1.73", "guest's_Bader_charge_e": 1.7, "cell's_moment_μB": 0, "highest_filled_level": {"over_the_film's_valence_edge_eV": 1.03, "share_on_the_guest": 0.16}, "film's_strain_energy_eV": 5.25, "atoms_within_3.6_Å_of_the_guest_xyz": "H 0.05 -0.45 -1.30; O -1.57 0.57 0.25; C 1.22 -0.12 1.21; H 1.55 -1.16 1.06; H 0.89 -0.05 2.25; Si -2.68 -0.08 -0.90; Si -1.81 1.99 1.17; Si 2.74 0.89 1.02; H -1.74 -2.16 -1.75; O -0.93 3.14 0.46; H 2.00 -0.83 -2.54; O 3.05 1.26 -0.53; C -2.54 -1.88 -1.08; H -0.15 -3.34 0.22; H -2.40 -2.39 -0.13; O -2.47 0.71 -2.29; H 0.41 0.70 -3.40; H -0.21 1.81 3.00"}, "highest_top": {"distance_from_the_lowest_site_Å": 3.2, "film's_bonds_changed_since_then": {"broken": {"C–H": 1}}, "neighbours_Å": "H 1.38, H 1.38, C 1.63", "guest's_Bader_charge_e": 1.63, "cell's_moment_μB": 0, "highest_filled_level": {"over_the_film's_valence_edge_eV": 0.31, "share_on_the_guest": 0.13}, "lowest_empty_level": {"over_the_film's_valence_edge_eV": 2.7, "share_on_the_guest": 0.02}, "film's_strain_energy_eV": 9.28, "atoms_within_3.6_Å_of_the_guest_xyz": "H 0.56 -0.56 1.14; H -1.35 0.29 -0.09; C 0.90 0.17 -1.35; H 0.87 -0.71 -2.01; Si 2.12 1.40 -2.03; H -0.75 3.19 -0.36; H -2.25 2.57 0.33; H 0.44 2.38 2.43"}, "hops": [{"neighbours_at_the_top_Å": "H 1.38, H 1.38, C 1.63", "next_site_eV": 0.52, "neighbours_there_Å": "H 1.35, O 1.68, C 1.76", "guest_moves_Å": 3.8, "film's_largest_move_Å": 2.9, "lesser_sites_passed": 2}, {"top_eV": 1.57, "neighbours_at_the_top_Å": "H 1.40, H 1.48, O 1.72, C 1.78", "next_site_eV": 0.63, "neighbours_there_Å": "O 1.70, C 1.74, C 1.79", "guest_moves_Å": 1.4, "film's_largest_move_Å": 3.2}, {"top_eV": 1.43, "neighbours_at_the_top_Å": "H 1.44, H 1.49, O 1.70, C 1.75", "next_site_eV": 0.31, "neighbours_there_Å": "H 1.37, O 1.73, C 1.74", "guest_moves_Å": 1.1, "film's_largest_move_Å": 2.5}, {"top_eV": 1.54, "neighbours_at_the_top_Å": "H 1.39, H 1.47, O 1.76, C 1.76", "next_site_eV": 0.55, "neighbours_there_Å": "C 1.72, O 1.74, C 1.76", "guest_moves_Å": 4.1, "film's_largest_move_Å": 4.4, "lesser_sites_passed": 2}, {"top_eV": 1.38, "neighbours_at_the_top_Å": "H 1.42, H 1.48, C 1.74, O 1.74", "next_site_eV": 0.36, "neighbours_there_Å": "H 1.36, O 1.70, C 1.75", "guest_moves_Å": 2.2, "film's_largest_move_Å": 2.7, "lesser_sites_passed": 2}, {"top_eV": 3.64, "neighbours_at_the_top_Å": "H 1.42, O 1.61", "next_site_eV": 2.98, "neighbours_there_Å": "O 1.65", "guest_moves_Å": 3.7, "film's_largest_move_Å": 3.2, "lesser_sites_passed": 2}], "film's_bonds_changed_at_the_end": {"made": {"C–H": 1}}, "lasting_change_in_the_film_eV": 0.0}}}, "doubts": ["Some of these results are doubtful; see the notes after them."], "notes_on_the_results": {"doubts": ["At the highest top in cell 2, in r²SCAN, r²SCAN+rVV10, PBEsol, HSE06 and DD-PBE0, an electron lies in the film, away from the guest."]}, "run_times": ["further relaxations at one charge, in r²SCAN at the searches' cutoff, in our DFT code, 4 runs (145 atoms): 1,361 to 2,374 s each on 8 vCPUs (AMD EPYC, Intel Xeon).", "a stretch of the search for hops, in r²SCAN at the searches' cutoff, in our DFT code, 14 runs (145 atoms): 3,056 to 7,593 s each on 16 vCPUs (AMD EPYC, AMD EPYC 9755, Intel Xeon).", "searches for saddles and their ends with a learned potential, and not DFT, 8 runs (145 atoms): 493 to 1,057 s each on one shared H100.", "saddles from proposed paths, in r²SCAN at the searches' cutoff, in our DFT code, 4 runs (145 atoms): 2,263 to 10,299 s each on 8 vCPUs (AMD EPYC, Intel Xeon).", "single points in r²SCAN, with the search for lower states, in our DFT code, 14 runs (144 to 145 atoms): 48 to 822 s each on 8 vCPUs (AMD EPYC, AMD EPYC 9755, Intel Xeon).", "single points in r²SCAN, then r²SCAN+rVV10, then PBEsol, with the search for lower states, in our DFT code, 10 runs (145 atoms): 70 to 499 s each on 8 vCPUs (AMD EPYC, AMD EPYC 9755, Intel Xeon).", "single points in HSE06, then DD-PBE0, with the search for lower states, in our DFT code, 10 runs (145 atoms): 15 to 26 s each on one H100.", "relaxations of the film with the guest taken out, in r²SCAN at the searches' cutoff, in our DFT code, 4 runs (144 atoms): 284 to 845 s each on 4 vCPUs (AMD EPYC 9755, Intel Xeon).", "bands that could complete a lower chain, in r²SCAN at the searches' cutoff, in our DFT code, 3 runs (145 atoms): 14 to 53 s each on one H100."]}